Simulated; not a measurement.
{"film": "amorphous In–Ga–Zn oxide (In:Ga:Zn = 1:2:1)", "defect": "one H in an oxygen vacancy", "method": "Plane-wave PAW DFT in VASP 6.6.1, with the potentials In_d, Ga_d_GW, Zn, O and H, at 450 eV, in a periodic amorphous cell of about 72 metal atoms, made self-consistent at the one k-point (¼, ¼, ¼). Each run begins with a rough one in PBEsol, which in a charged cell gives a BRMIX warning, as it starts from neutral atoms. Every run is a single point at a structure that r²SCAN relaxed in our DFT code, in a cell that a learned potential had quenched. A defect's structure is a minimum from a search about one site. It needn't be the lowest there, nor its charge the stable one. The cell has one defect for about 100 O, and a uniform background cancels any charge. Its O are matched to the perfect film's by the least movement, which also names any vacant site, and a distance from the defect is from the nearest of that site and its H. r²SCAN and LAK are meta-GGAs, and HSE06 is a screened hybrid. A shift is a core electron's binding energy, as XPS sees it, less its element's mean in the perfect cell. An initial-state shift has no hole, and is that of the depth of r²SCAN's 1s level, for the metals too. A shift with the hole comes from the cost in total energy of taking an electron from one atom's O 1s, In 3d, Ga 2p or Zn 2p shell and out of the cell, while the valence electrons relax, without spin, and the atoms and the other core electrons are held. That cost less the 1s level's depth is set against its mean over eight O, or two atoms of that metal, drawn at random from the perfect cell, and the difference is added to the initial-state shift. A defect's cell is aligned with the perfect one on the levels of the half of the atoms that lie furthest from the defect. The atoms described are any hydroxyl's O, the nearest metal to any H on metal and, where electrons are trapped, the nearby metal or pair of metals whose spheres gain most s electrons in r²SCAN. Beside an H, those must also match the metals that hold the electrons in our DFT code. If that leaves no O or no metal, the most changed one is added, which is that within 4 Å whose 1s level the defect moves most, up or down. In, Ga and Zn count as bonded to O within 2.65, 2.35 and 2.5 Å, and to H within 2.45, 2.2 and 2.25, and H to O within 1.3.", "film's_making": "The film is modelled by 8 cubic, periodic and stoichiometric cells of 171 atoms, with no surface and no hydrogen of their own. A learned potential cooled each from a melt, at 10 K/ps from 1,900 to 700 K, at no pressure. r²SCAN relaxed the cells to zero pressure, though a cube keeps a shear stress of about 1 GPa, and aged them: it put a vacancy (neutral, and +2) or a proton at each O, or a hydride beside each metal atom, relaxed, undid that and relaxed again, and kept any form that was over 0.04 eV lower with no O–O or metal–metal bond. A wider search can still find lower ones. A sputtered or ALD film isn't made so, and its structure may differ.", "known_errors": "An initial-state shift can have the wrong sign beside a defect: in our first 450 or so defects, r²SCAN's hole added 0.4 to 1.0 eV at a hydroxyl, and took 0.3 to 1.0 eV from a metal with trapped electrons, 0.2 ± 0.1 from a hydride's metal and 0.1 ± 0.2 from an O beside a vacancy. Beside a charged defect that was alone, with no free carriers, the shifts would be roughly 0.2 eV higher for each positive charge and lower for each negative one, which can be 100% of them, and that isn't added. The few drawn atoms leave the zero of the shifts with a hole unsure by about 0.04 eV, or 8% of a shift of 0.5 eV. In five defects' cells, a cutoff of 600 eV or four k-points moved r²SCAN's shifts by at most 0.01 eV, or 2% of their mean size. Between gases, such shifts were within about 5% of those of PySCF with all electrons, though each metal had only two or three gases. No larger cell was tried, and no second code has repeated a film.", "lab_check": "Against hydroxyls' measured O 1s shifts in eight crystalline hydroxides and oxyhydroxides, r²SCAN's were 14% (0.16 eV) off on average, mostly too small, which passes our bar of 25%. LAK's and HSE06's were 12% off. In amorphous InGaZnO₄, ZnGa₂O₄ and ZnAl₂O₄, seven separations of O 1s from a metal's line, less the same in that metal's own oxide, were 92% (0.23 eV) off in r²SCAN, which misses that bar, though the sources themselves scatter by 0.1 to 0.3 eV. The shifts of metal–metal bonds in GaSe and InSe had the right sign and were 33% too small, but are too few for a test. No shift at a vacancy or a hydride was checked.", "series": "XPS shifts: single H atoms in oxygen vacancies in amorphous In–Ga–Zn oxide (In:Ga:Zn = 1:2:1)", "cell": {"name": "cell 7, site 97", "atoms_with_no_defect": "In18 Ga36 Zn18 O99", "side_Å": 12.81, "film's_density_g/cm³": 5.66}, "charge": "−1", "hydrogen_is": "H on metal", "metals_about_the_vacant_site_in_the_perfect_film": "InGa2", "atoms_within_4_Å_of_the_defect_or_described_below,_by_their_numbers_in_this_cell,_xyz_in_Å": "the vacant site: 3.27 1.42 -1.66; H 170: 0.00 0.00 0.00; In 13: 3.48 0.11 -1.25; Ga 53: 4.26 2.02 -2.87; In 5: 0.74 -1.58 -0.32; Zn 65: -1.11 0.03 1.59; O 117: 1.77 1.59 -0.38; Ga 26: 0.50 1.11 -1.72; Zn 61: 2.71 3.36 -0.67; O 112: -2.35 -0.19 0.01; O 128: 3.78 3.80 -2.18; O 150: -1.07 2.21 -0.83; O 94: 0.32 -1.27 2.32; O 76: 1.52 -0.57 -2.12; O 104: -0.83 2.02 1.74; Ga 47: 0.91 2.39 1.16; O 96: 3.33 1.93 -4.45; O 95: -1.06 0.53 -2.66; O 160: 2.78 -0.92 0.46; Ga 48: -2.48 1.07 -1.35; O 91: 0.76 2.59 -2.86; O 107: -0.80 -2.79 -1.06; Zn 62: 2.08 -0.23 2.32; O 157: 6.03 2.45 -3.08; O 134: 4.04 -1.66 -2.76; O 135: 6.36 1.07 -0.37; O 72: 3.89 3.56 0.92; In 1: -2.75 -2.04 -0.96; O 144: 1.94 1.75 2.52; Zn 57: 5.83 4.00 -1.82; Zn 54: 1.47 1.86 -4.86; O 75: 1.59 -3.33 0.34; Ga 21: -2.24 2.87 0.81; O 103: 1.05 4.02 0.27; In 4: 2.14 -1.60 -3.95; O 93: -2.90 -2.46 1.15; O 138: -2.59 -0.38 2.99", "about_this_form": ["A wider search in r²SCAN has since found a lower form at this site and charge.", "Its H is bonded as at charge +1, and metals nearby trap the two further electrons. Except in Ga-rich films with no In, such forms nearly always lie over their site's form at +1 in HSE06, even with the Fermi level at the conduction edge."], "atoms": [{"line": "O 1s of atom 135", "is": "the most changed O within 4 Å", "neighbours_(and_how_many_O_each_metal_has)": "Ga at 1.85 Å (4 O), Ga at 1.86 Å (5 O), Zn at 2.08 Å (4 O)", "from_the_defect_Å": 3.37, "in_the_perfect_film": "Ga at 1.88 Å (4 O), Ga at 2.01 Å (5 O), Zn at 2.11 Å (4 O), In at 2.32 Å (6 O)", "moved_from_there_Å": 0.25, "initial-state_shift_in_r²SCAN_eV": -0.07, "of_which_the_change_from_the_perfect_film_eV": -0.55, "shift_with_the_hole_eV": {"r²SCAN": -0.09, "LAK": -0.09, "HSE06": -0.08}}, {"line": "In 3d of atom 5", "is": "the nearest metal to an H on metal", "neighbours": "O at 2.06, 2.09, 2.20 and 2.28 Å; H at 1.78 Å; nearest metal Ga at 3.04 Å", "from_the_defect_Å": 1.78, "in_the_perfect_film": "O at 2.17, 2.19, 2.21, 2.22, 2.23, 2.32 and 2.59 Å; nearest metal Ga at 2.99 Å", "moved_from_there_Å": 0.25, "initial-state_shift_in_r²SCAN_eV": 0.19, "of_which_the_change_from_the_perfect_film_eV": 0.19, "shift_with_the_hole_eV": {"r²SCAN": 0.02, "LAK": 0.01, "HSE06": 0.01}}, {"line": "In 3d of atom 13", "is": "a metal with a share of the trapped electrons", "neighbours": "O at 2.11, 2.25, 2.40 and 2.42 Å; nearest metal Ga at 2.63 Å", "from_the_defect_Å": 1.39, "in_the_perfect_film": "O at 2.16, 2.16, 2.19, 2.24, 2.32 and 2.50 Å; nearest metal Zn at 2.99 Å", "moved_from_there_Å": 1.03, "s_electrons_gained_in_r²SCAN": 0.21, "initial-state_shift_in_r²SCAN_eV": 0.6, "of_which_the_change_from_the_perfect_film_eV": -0.09, "shift_with_the_hole_eV": {"r²SCAN": 0.15, "LAK": 0.16, "HSE06": 0.14}}, {"line": "Ga 2p of atom 53", "is": "a metal with a share of the trapped electrons", "neighbours": "O at 1.83, 1.83 and 1.96 Å; nearest metal In at 2.63 Å", "from_the_defect_Å": 1.67, "in_the_perfect_film": "O at 1.78, 1.81, 1.89 and 1.90 Å; nearest metal Zn at 2.73 Å", "moved_from_there_Å": 0.47, "s_electrons_gained_in_r²SCAN": 0.06, "initial-state_shift_in_r²SCAN_eV": -0.08, "of_which_the_change_from_the_perfect_film_eV": -0.01, "shift_with_the_hole_eV": {"r²SCAN": -0.5, "LAK": -0.59, "HSE06": -0.52}}], "other_atoms_within_4_Å": {"columns": "the atom (and its neighbours), its distance from the defect in Å, its initial-state shift in r²SCAN, and the change in that from the perfect film, in eV", "rows": ["Zn 65 (4 O and 1 H, was 4 O) 1.94 0.29 0.07", "O 117 (InGa2Zn, was InGa2) 1.97 -0.11 0.41", "Ga 26 (5 O and 1 H, was 5 O) 2.11 0.15 0.05", "Zn 61 (4 O) 2.25 0.17 -0.05", "O 112 (InGa2Zn, was In2GaZn) 2.36 -0.37 -0.29", "O 128 (GaZn3) 2.48 0.30 -0.02", "O 150 (InGa3, was InGa2) 2.59 -0.26 0.22", "O 94 (In2Zn2) 2.66 0.04 0.14", "O 76 (In3Ga, was In2Ga) 2.67 0.20 0.45", "O 104 (Ga2Zn, was Ga3Zn) 2.79 0.13 -0.12", "Ga 47 (4 O) 2.81 -0.05 0.27", "O 96 (Ga2Zn) 2.83 -0.08 -0.30", "O 95 (Ga3Zn) 2.91 0.20 0.02", "O 160 (In2GaZn) 2.96 0.19 0.44", "Ga 48 (5 O, was 4 O) 3.02 0.00 0.18", "O 91 (InGaZn2, was InGaZn) 3.02 -0.15 -0.20", "O 107 (In2Ga, was In3Ga) 3.09 -0.34 -0.12", "Zn 62 (4 O) 3.12 -0.16 0.30", "O 157 (InGaZn) 3.26 -0.69 -0.26", "O 134 (In2Ga2) 3.36 0.16 0.00", "O 72 (Ga2Zn) 3.41 0.14 -0.20", "In 1 (6 O) 3.55 -0.43 0.05", "O 144 (InGaZn) 3.63 -0.29 0.01", "Zn 57 (5 O) 3.64 -0.22 -0.10", "Zn 54 (5 O, was 4 O) 3.70 -0.28 -0.22", "O 75 (In3Ga) 3.71 -0.13 0.14", "Ga 21 (5 O) 3.73 0.02 0.17", "O 103 (InGaZn) 3.92 -0.17 -0.16", "In 4 (6 O) 3.96 0.38 0.11", "O 93 (InGa2) 3.97 -0.76 -0.04", "O 138 (In2GaZn) 3.97 0.23 -0.23"]}, "initial-state_shifts_in_r²SCAN_of_the_cell's_98_O": {"mean_change_from_the_perfect_film_of_the_21_within_4_Å_eV": -0.03, "greatest_eV": {"here": 0.84, "at_the_same_sites_in_the_perfect_film": 0.83}, "number_over_+0.8_eV": {"here": 1, "at_the_same_sites_in_the_perfect_film": 3}}, "rough_addition_to_the_shifts_beside_the_defect_if_it_were_alone,_with_no_background_or_free_carriers,_as_a_point_charge_in_the_film's_calculated_static_permittivity_eV": -0.22, "mean_seconds_for_one_hole_on_16_vCPUs,_with_the_last_two_starting_from_r²SCAN's_orbitals": {"the start in PBEsol": 289, "r²SCAN": 425, "LAK": 526, "HSE06": 2914}, "run_times": ["r²SCAN ground state, with core levels and field gradients, in VASP, 2 runs (171 atoms): 662 to 910 s each on 16 vCPUs (AMD EPYC).", "single points with a core hole in r²SCAN, then LAK, then HSE06, in VASP, 4 runs (171 atoms): 3,219 to 5,284 s each on 16 vCPUs (AMD EPYC, Intel Xeon).", "LAK ground state, with core levels and field gradients, in VASP (171 atoms): 951 s on 16 vCPUs (AMD EPYC).", "HSE06 ground state, with core levels and field gradients, in VASP (171 atoms): 4,023 s on 16 vCPUs (AMD EPYC)."]}